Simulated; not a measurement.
{"formula": "Ti3GeO8", "space_group": "C222", "property": "point defect", "of": {"defect": "Ti on Ge's site"}, "method": {"name": "DD-RSH-CAM supercell at one k-point, with the atoms held where r²SCAN left them after a search in PBEsol, and corrected for its size", "program": "VASP 6.6.1, with our DFT code for the band gap and the permittivities, and pydefect 0.10.1 for the correction", "known_error": "This sort of defect wasn't checked systematically, but donors' levels deeper than 0.1 eV were 0.4 eV from measured ones on average, and anion vacancies' 0.2 eV."}, "notes": ["Charges from +4 to −2 were calculated, in a supercell of 72 atoms whose images lie 9.6 Å apart. There, at one mean-value k-point, away from Γ, VASP relaxed 21 defect structures with PBEsol, and then, with r²SCAN, the best at each charge that the defect held. A relaxation stops, often at its first step in the second functional, once it is predicted to gain under 4 meV more in the first or 8 meV in the second, and that gain is counted. One that runs out of steps may have up to 50 meV left. The size correction (after Kumagai and Oba) uses a static permittivity of 21 to 34 by axis.", "VASP then ran DD-RSH-CAM on four of the defect's structures and on the perfect cell, with the atoms held. Those are the states that were stable in r²SCAN or might become so, with any other spin that lay lowest in PBEsol but that neither of the two could hold, and the hybrid hasn't tested any other charge. The valence-band top is the perfect cell's highest level, moved by r²SCAN's step from its k-point to the true top, and the gap of 5.1 eV is DD-RSH-CAM's by our DFT code. DD-RSH-CAM's share of exact exchange falls from 100% at short range to 18% at long range, which is the inverse of the crystal's electronic permittivity, and is half way between at 0.3 Å. Where a band edge is made of d levels whose shell isn't full, DD-RSH-CAM's gap can be far too wide: by 1 to 3 eV in the monoxides from MnO to NiO (Liu et al., 2020, J. Phys.: Condens. Matter 32, 015502). In our tests it is 0.7 eV too wide in TiO₂, whose shell is empty, and in LiCoO₂, whose cobalt has no moment, it is 6.5 eV where HSE06 gives 4.2.", "Where Ti has a partly filled d or f shell, its levels are less sure, since its structures and spins come from semilocal functionals, and a hybrid too can misplace such a shell.", "An electron that might trap itself beside it wasn't sought. This Ti has no valence electron left to give once the defect's charge is 0, so at +2 the further holes are on the host's atoms. Only the nearest neighbours are listed, so longer bonds may be left out.", "The remaining notes are on the crystal's structure and ground state.", "The gap in r²SCAN is typically 20 to 30% too narrow, by our tests."], "caution": "Some of these results are doubtful; see the notes after them.", "values": {"host_band_gap_eV": 5.08, "stable_charges": null, "transition_levels": [{"charges": "+3/+2", "above_valence_band_eV": null, "below_conduction_band_eV": null}, {"charges": "+2/0", "above_valence_band_eV": null, "below_conduction_band_eV": null}]}, "structure": {"cell": {"a": 5.296, "b": 9.565, "c": 5.297}, "sites": [["Ti", "2a", 0, 0, 0], ["Ti", "4k", 0.25, 0.25, 0.7498], ["Ge", "2c", 0.5, 0, 0.5], ["O", "4g", 0, 0.2047, 0], ["O", "4h", 0, 0.301, 0.5], ["O", "8l", 0.2472, 0.4593, 0.7456]], "relaxed_in": "r²SCAN", "starting_structure": "a calculated one from the Alexandria database"}, "ground_state": {"method": "r²SCAN", "program": "our DFT code", "energy_above_hull_meV_per_atom": 30, "magnetic_order": "none"}, "notes_on_the_results": {"notes": ["The study in r²SCAN has these doubts. The closed shell at a charge of +2 came out unstable beside a stable open one, from whose structure it wasn't started. So a lower form or spin of it may have been missed, and its energy and levels aren't settled. The hybrid ran only on its structures, so a level beside a charge of +2 isn't settled here either.", "As the Fermi level rises through the gap, the defect's charge seems to go from +3 to +2, then 0. (+3/+2) isn't settled, and came out 1.17 eV above the valence-band top and 3.91 eV below the conduction-band bottom. (+2/0) isn't settled, and came out 1.24 eV above the valence-band top and 3.84 eV below the conduction-band bottom. It takes more than one electron at once, but there the charge +1 lies 0.09 eV higher, so near that a negative U isn't shown. No negative state was found to be stable in the gap.", "Counting from the valence-band top, the study from r²SCAN's energies, in HSE06's gap of 4.0 eV, has (+3/0) at 0.48 eV. That puts (+3/0) 3.49 eV below HSE06's conduction-band bottom. Not all of that study's levels are settled.", "At a charge of 0, it has 6 O at 1.93 to 2.01 Å, where Ge had 6 O at 1.89 Å. At a charge of +2, it has 6 O at 1.85 to 2.04 Å, where Ge had 6 O at 1.89 Å, and lies 0.3 Å off the site, and two O have formed a bond of 1.52 Å. At a charge of +3, with one unpaired electron and 91% of the atoms' spin on two O, it has 6 O at 1.83 to 2.19 Å, where Ge had 6 O at 1.89 Å, and lies 0.5 Å off the site, and two O have formed a bond of 1.38 Å.", "At a charge of +3, DD-RSH-CAM leaves a force of 2.3 eV/Å, net of any in the perfect cell, on an atom, so that state might gain up to some tenths of an eV by relaxing."]}, "run_times": {"this_property": ["Our DFT code, r²SCAN DFPT permittivity and Born charges with their ground state (12 atoms, 5×5×5 k-mesh, further k-points of its own for the field's response): 22 s on 4 vCPUs (Intel Xeon 6975P-C).", "Our DFT code, RPA@r²SCAN dielectric matrix at one q-point with its ground state (12 atoms, 6 k-points, 1,204 empty bands, 150 eV screening cutoff): 60 s on 16 vCPUs (AMD EPYC).", "Our DFT code, DD-RSH-CAM single point (12 atoms, 90 k-points): 37 s on 16 vCPUs (AMD EPYC).", "Our DFT code, DD-RSH-CAM's screened stand-in single point with band energies (12 atoms, 90 k-points, bands at 4 k-points): 1.7 min on 16 vCPUs (AMD EPYC).", "Our DFT code, r²SCAN single point (12 atoms, 72 k-points): 13 s on 4 vCPUs (Intel Xeon Platinum 8259CL).", "Our DFT code, HSE06 single point with band energies (12 atoms, 90 k-points, bands at 4 k-points): 68 s on 16 vCPUs (AMD EPYC).", "Our DFT code, r²SCAN single point with band energies (12 atoms, 162 k-points, bands at 4 k-points): 10 s on 4 vCPUs (AMD EPYC 9R45).", "Our DFT code, r²SCAN DFPT Γ-point phonons, permittivity and Born charges with their ground state (12 atoms, 5×5×5 k-mesh, further k-points of its own for the field's response): 3.0 min on 4 vCPUs (Intel Xeon Platinum 8488C).", "pydefect, finite-size charge corrections, 28 runs: 2 to 3 s each on 4 vCPUs, summing to 67 s.", "Its runs, timed or not, include those on the perfect crystal, and the semilocal search for the defect's structures."]}}